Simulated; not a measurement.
{"formula": "CaAl2Se2S2", "space_group": "Cccm", "property": "Bader charges", "method": {"name": "r²SCAN, with Bader's analysis of the density", "program": "our DFT code", "known_error": "In our tests on over 100 crystals, our DFT code's and VASP's mean charges of an element differed by 0.01 e in the median, and by about 0.3 e at most, in perchlorates, where our DFT code's match a calculation with all the electrons."}, "notes": ["A Bader charge is not an oxidation state: in a salt it's usually smaller, and in an alloy it also counts how the atoms share the space.", "Our own script averages the atoms' charges, and gives any maximum of the density on a bond between two like atoms of a non-metal or metalloid to those atoms.", "The remaining notes are on the crystal's structure and ground state.", "The gap in r²SCAN is typically 20 to 30% too narrow, by our tests."], "structure": {"cell": {"a": 6.097, "b": 10.327, "c": 10.559}, "sites": [["Ca", "4a", 0, 0, 0.25], ["Al", "8l", 0.0075, 0.2639, 0], ["Se", "8k", 0.25, 0.25, 0.3289], ["S", "8l", 0.227, 0.0849, 0]], "relaxed_in": "r²SCAN", "starting_structure": "a calculated one, made by putting other elements into a structure from the Materials Project or the Crystallography Open Database and relaxing it with the learned potential PET-OMat"}, "values": {"mean_charges_e": {"Ca": 1.58, "Al": 2.3, "Se": -1.51, "S": -1.58}, "mean_basin_volumes_Å3": {"Ca": 14.9, "Al": 5.5, "Se": 36.4, "S": 32.8}}, "ground_state": {"method": "r²SCAN", "program": "our DFT code", "energy_above_hull_meV_per_atom": 15, "magnetic_order": "none"}, "run_times": {"this_property": ["Our DFT code, r²SCAN single point with Bader charges (14 atoms, 120 k-points): 25 s on 4 vCPUs (AMD EPYC)."]}}